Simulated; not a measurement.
{"formula": "Rh3Ir2", "space_group": "P2_1/m", "property": "plasma frequency and Fermi velocity", "method": {"name": "r²SCAN", "program": "The DFT code and BoltzTraP2 26.3.1", "known_error": "In our tests on 28 metals, its plasma frequencies missed the measured ones by 13% in the median and were mostly too high, most of all in the magnets Fe and FeSn, at 1.7 and 2.6 times the measured."}, "caution": "Some of these results are doubtful; see the notes after them.", "structure": {"cell": {"a": 6.032, "b": 3.817, "c": 6.038, "beta": 90.05}, "sites": [["Rh", "2e", 0.0515, 0.25, 0.1486], ["Rh", "2e", 0.6479, 0.25, 0.9521], ["Rh", "2e", 0.8494, 0.25, 0.5508], ["Ir", "2e", 0.25, 0.25, 0.7477], ["Ir", "2e", 0.4516, 0.25, 0.3517]], "relaxed_in": "r²SCAN", "starting_structure": "a calculated one from the Alexandria database"}, "values": {"plasma_frequency_eV": null, "rms_fermi_velocity_1e5_m_per_s": null, "resistivity_times_mean_free_path_1e-16_ohm_m2": null}, "ground_state": {"method": "r²SCAN", "program": "dft", "energy_above_hull_meV_per_atom": 3, "magnetic_order": "none"}, "notes_on_the_results": {"notes": ["The sums over the Fermi surface are at 300 K, without spin–orbit coupling. The plasma frequency is Drude's, unscreened. All electrons are taken to have one mean free path λ, which isn't calculated. Correlations that make electrons heavier are left out. The figures below failed a check, so they are only a guide, and aren't given as values.", "The plasma frequency is 8.12 eV at 4° from [101], 8.01 along b and 7.88 at 4° from [10−1], with a root mean square of 8.00. The root-mean-square velocity is 5.56 × 10⁵ m/s. On their own k-mesh, these sums have 1.10 states per eV and atom at the Fermi level.", "The resistivity times λ is 4.49 × 10⁻¹⁶ Ω m² at 4° from [101], 4.58 along b and 4.78 at 4° from [10−1], with a harmonic mean of 4.61.", "These figures aren't quite converged: between the two densest k-meshes that were used, the lowest, the middle and the highest plasma frequency differ by 0.30, 0.35 and 0.32 eV, and their root mean square by 4%.", "These figures fail our check of the slopes at some points, where the interpolated ones are about 7% too shallow."]}, "run_times": {"this_property": ["r²SCAN single point with band energies, 20 runs (10 atoms, 320 k-points): from 11 s (bands at 154 k-points) to 30 s (bands at 976 k-points) on 16 vCPUs (AMD EPYC), summing to 6.5 min.", "BoltzTraP2, band interpolation and Boltzmann transport, 4 runs (10 atoms, 12 bands): from 8 s (154 irreducible k-points) to 54 s (2,928 irreducible k-points) on 4 vCPUs (AMD EPYC), summing to 84 s.", "BoltzTraP2, band interpolation and Boltzmann transport (10 atoms, 12 bands, 8,262 irreducible k-points): 3.0 min on 32 vCPUs (AMD EPYC).", "Together these used 3.4 vCPU-hours."]}}